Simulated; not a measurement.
{"formula": "TlCeAuSe3", "space_group": "Cmcm", "property": "Mössbauer parameters", "of": {"nucleus": "197Au"}, "method": {"name": "r²SCAN+rVV10", "program": "dft", "known_error": "Those of linear gold(I) were 11 to 38% too small, and those of square-planar gold(III) up to 1.9 mm/s off, most of all where the measured one is near zero."}, "notes": ["Spin–orbit coupling is left out, which can move the gradients at and beside Tl, Ce and Au. In our tests it moved some heavy elements' by next to nothing, and Bi's in Bi₂Se₃ by over half.", "The remaining notes are on the crystal's structure and ground state.", "r²SCAN leaves the 4f electron of trivalent Ce at the Fermi level, which can make an insulator a metal. A partly filled 4f shell has several states in r²SCAN, and a calculation can end in one that is up to 0.1 eV per atom above the lowest.", "Without spin–orbit coupling, a narrow gap in r²SCAN+rVV10 of a compound of Sb, Te, Hg or Tl can be too wide as well as too narrow.", "With spin–orbit coupling a gap in r²SCAN+rVV10 is usually too narrow, so it needn't be nearer the real one than the gap without."], "caution": "The crystal's structure or ground state is in some doubt; see the notes after the results.", "values": {"sites": {"Au": {"isomer_shift_mm_per_s": null, "quadrupole_splitting_mm_per_s": -1.22, "Vzz_1e21_V_per_m2": -11.4, "asymmetry": 0.16, "Vzz_axis": "along c"}}}, "structure": {"cell": {"a": 4.181, "b": 14.143, "c": 10.77}, "sites": [["Tl", "4c", 0, 0.2478, 0.25], ["Ce", "4a", 0, 0, 0], ["Au", "4c", 0, 0.5466, 0.25], ["Se", "4c", 0, 0.9278, 0.25], ["Se", "8f", 0, 0.3638, 0.5436]], "relaxed_in": "r²SCAN+rVV10", "starting_structure": "a calculated one from the Alexandria database"}, "ground_state": {"method": "r²SCAN+rVV10", "program": "dft", "energy_above_hull_meV_per_atom": 23, "magnetic_order": "none"}, "notes_on_the_results": {"notes": ["The parameters are for atoms at rest. Velocities are for the γ ray of 77.3 keV. The splitting has the sign of eQVzz, for the ground level's tabulated quadrupole moment Q of +547 mb (Stone, IAEA, INDC(NDS)-0833, 2021).", "At Au the isomer shift comes out as −0.40 mm/s.", "By Löwdin's projections in the DFT code, Au's d orbitals hold 9.66 electrons, and dxy + dx²−y² − (dxz + dyz)/2 − dz² is +0.07, with z along the axis of Vzz. These counts move charge from anions to cations, so they compare only between sites with like neighbours, and to about 0.03 electron. A positive imbalance makes Vzz more positive, but uneven p orbitals, which aren't counted, often outweigh it.", "The isomer shift is against a source in Pt, from the density at the nucleus by a straight line that is fitted to the measured shifts of 12 sites. It misses those by nearly a fifth of their range, so the shift isn't given as a value.", "The remaining notes are on the crystal's structure and ground state.", "Its Ce comes out tetravalent, with no moment, which is doubtful in a compound without N, O, F or Cl: in our tests Ce was trivalent in all 30 such compounds that had a gap and a measured structure, though most of their formulas ask for that. So the real crystal, if it exists, may have moments on Ce, and then a narrower gap or none, whatever the method's usual error."]}, "run_times": {"this_property": ["r²SCAN+rVV10 single point with electric field gradients (12 atoms, 144 k-points): 61 s on 4 vCPUs (Intel Xeon).", "r²SCAN+rVV10 single point (12 atoms, 144 k-points): 2.5 min on 4 vCPUs (Intel Xeon).", "Together these used 14 vCPU-minutes."]}}